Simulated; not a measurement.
{"formula": "SrAu4Ge2", "space_group": "C2/m", "property": "optical response and colour of a metal", "method": {"name": "r²SCAN", "program": "dft", "known_error": "In our tests on 21 metals, its reflectance near 633 nm missed the measured one by 4 percentage points in the median, but by 19 to 28 in copper, TiN and AuAl₂, and in an earlier test by 38 in VN."}, "notes": ["The spectrum is that of independent particles, without local fields or spin–orbit coupling. The free electrons' damping isn't calculated, but taken as 0.1 eV. The transitions between bands are smeared by 0.1 eV, and their lifetimes, which would smooth peaks and dips, are left out.", "A reflectance is a flat surface's at normal incidence, and the colour is that of its mirror reflection in daylight. They and ε are means over polarisations. The film is free-standing and has that mean ε, and the sunlight is AM1.5G. The sphere is far smaller than the wavelength, and a value for a range is a mean over photon energy.", "r²SCAN puts the filled d bands of Au too high, so any transitions from them begin too low, in a true metal by some tenths of an eV.", "The lowest plasmon is taken as the first energy at which ε₁ rises through zero with an ε₂ under 2, or under 5 if that zero is sharp. The strongest peak of energy loss can lie far higher. Over 8 eV ε₁ often grazes zero, so the plasmon can be many eV wide, and another zero could have counted. Its energy hasn't been tested against measurement."], "structure": {"cell": {"a": 7.334, "b": 6.252, "c": 6.827, "beta": 105.66}, "sites": [["Sr", "2a", 0, 0, 0], ["Au", "8j", 0.1657, 0.2377, 0.6659], ["Ge", "4i", 0.4599, 0, 0.7999]], "relaxed_in": "r²SCAN", "starting_structure": "a calculated one from the Alexandria database"}, "values": {"unscreened_plasma_energy_of_free_electrons_eV": 4.11, "least_unscreened_plasma_energy_over_polarisations_eV": 3.0, "polarisation_of_plasmon_and_onset": "in the direction in which the crystal conducts best", "lowest_plasmon_eV": 11.85, "interband_onset_eV": null, "reflectance_percent": {"450 nm": 56, "550 nm": 58, "633 nm": 58, "650 nm": 58}, "permittivity_at_633_nm": {"ε1": -2.1, "ε2": 23}, "interband_ε2": {"0.5 eV": 27, "0.75 eV": 31, "1 eV": 27, "1.25 eV": 32, "1.5 eV": 27, "2 eV": 22, "3 eV": 11, "5 eV": 6.3}, "plasmonic_quality_−ε1/ε2_at_633_nm": 0.09, "colour_CIELAB": {"L*": 80, "a*": -1, "b*": 2, "C*": 2}, "sunlight_absorbed_by_an_opaque_piece_percent": 42, "daylight_through_a_10_nm_film_percent": 22, "width_of_hyperbolic_range_eV": 0.0, "absorption_of_a_small_sphere_in_water_um2_per_um3": {"400 to 700 nm": 16, "700 to 1350 nm": 4.7}, "mean_interband_ε2_from_800_to_2500_nm": 29}, "ground_state": {"method": "r²SCAN", "program": "dft", "energy_above_hull_meV_per_atom": 36, "magnetic_order": "none"}, "notes_on_the_results": {"notes": ["The free electrons' plasma energy is 4.11 eV (4.8 at 7° from a, 4.3 along b and 3.0 nearly perpendicular to the ab plane). The plasmon is given for light polarised in the direction in which the crystal conducts best. That polarisation's ε₁ first rises through zero at 0.70 eV, but with an ε₂ of 43 that is too damped to count as a plasmon. The lowest zero that is sharp, or has little loss, is the plasmon at 11.85 eV.", "Up to 8 eV, the mean ε₂ of the transitions between bands has local peaks of 32 at 0.8 eV and 32 at 1.3 eV. For light polarised in the direction in which the crystal conducts best, the ε₂ of the transitions between bands is already over 1 at 0.3 eV, the lowest energy that is looked at, so no onset is given. A clear window, in which it stays under 1 just above the plasmon, is looked for only where the plasmon lies under 5 eV.", "At 633 nm, by axis, ε is −8.3 + 22i at 3° from a, −2.1 + 27i nearly perpendicular to the ab plane and 3.9 + 21i along b. Depending on the polarisation, the reflectance runs from 52 to 62%, a contrast of 10 points.", "The absorption of a small sphere of it in water has no strong, clear peak between 0.5 and 5 eV, but rises to 79 μm² per μm³ by 5 eV. The sphere's plasmon needs ε₁ near −3.5 and a small ε₂.", "From 1.27 eV to 2.23 eV, ε₁ is negative for one polarisation and positive for another, and that is the widest of several such stretches. But to count as hyperbolic it has to be larger in size than ε₂ in both, and no such range is 0.05 eV wide. Within that stretch it comes nearest at 1.52 eV, where ε is −11 + 33i at 9° from a and 9.4 + 28i nearly perpendicular to the ab plane."]}, "run_times": {"this_property": ["r²SCAN single point with independent-particle optics (7 atoms, 405 k-points, 107 bands, k·p interpolation between the k-points): 98 s on 4 vCPUs (AMD EPYC)."]}}